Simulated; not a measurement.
{"formula": "HgInTeI", "space_group": "P3m1", "property": "electric field gradients and quadrupole couplings", "method": {"name": "r²SCAN+rVV10", "program": "dft", "known_error": "These runs use's own PAW data, which differ from the ground state's."}, "notes": ["The gradients are for atoms at rest. Vzz is the tensor's principal value of largest size. A coupling is the size of eQVzz/h, for the isotope's tabulated quadrupole moment Q (Stone, IAEA, INDC(NDS)-0833, 2021).", "Spin–orbit coupling is left out, which can move the gradients at and beside Hg, In, Te and I. In our tests it moved some heavy elements' by next to nothing, and Bi's in Bi₂Se₃ by over half.", "We haven't compared a gradient at Hg with measurement, so the known error doesn't cover it.", "The remaining notes are on the crystal's structure and ground state.", "Without spin–orbit coupling, a narrow gap in r²SCAN+rVV10 of a compound of Sb, Te, Hg or Tl can be too wide as well as too narrow.", "With spin–orbit coupling a gap in r²SCAN+rVV10 is usually too narrow, so it needn't be nearer the real one than the gap without."], "structure": {"cell": {"a": 4.311, "c": 9.062}, "sites": [["Hg", "1a", 0, 0, 0], ["In", "1a", 0, 0, 0.2934], ["Te", "1b", "1/3", "2/3", 0.4434], ["I", "1c", "2/3", "1/3", 0.8116]], "relaxed_in": "r²SCAN+rVV10", "starting_structure": "a calculated one from the Alexandria database"}, "values": {"sites": {"Hg": {"Vzz_1e21_V_per_m2": -24.9, "asymmetry": 0.0, "Vzz_axis": "along c (towards a neighbouring In)", "isotope": "201Hg", "quadrupole_coupling_size_MHz": 233, "highest_NQR_line_MHz": 116}, "In": {"Vzz_1e21_V_per_m2": -10.4, "asymmetry": 0.0, "isotope": "115In", "quadrupole_coupling_size_MHz": 194, "highest_NQR_line_MHz": 32.4}, "Te": {"Vzz_1e21_V_per_m2": -12.9, "asymmetry": 0.0}, "I": {"Vzz_1e21_V_per_m2": -3.45, "asymmetry": 0.0, "isotope": "127I", "quadrupole_coupling_size_MHz": 57.4, "highest_NQR_line_MHz": 17.2}}}, "ground_state": {"method": "r²SCAN+rVV10", "program": "dft", "energy_above_hull_meV_per_atom": 23, "magnetic_order": "none"}, "run_times": {"this_property": ["r²SCAN+rVV10 single point with electric field gradients (4 atoms, 300 k-points): 21 s on 4 vCPUs (Intel Xeon)."]}}